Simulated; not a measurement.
{"formula": "MgPd2Pt", "space_group": "Fm-3m", "property": "relaxed structure and formation energy", "method": {"name": "r²SCAN", "program": "dft", "known_error": "On alloys and other crystals with few anions or none in our tests, it missed measured formation enthalpies by 0.05 eV per atom and volumes by 1.5% on average. Its competing phases and elements may have used any of our builds. Put on one zero, their energies agreed within 0.13 meV per atom in nine of ten, but about one magnetic run in fifty ended in another state."}, "notes": ["A learned potential took the relaxation's first steps, and DFT finished it. No distortion of lower symmetry was looked for, except any that an order of spins or orbitals brings, so the crystal may be unstable against one.", "The hull is built from a list of measured and predicted phases of these elements, in the same method. Most of those were relaxed by a learned potential and then loosely by DFT, which in a few left the potential's cell as it was.", "In our tests the cohesive energies of 22 transition metals missed by 0.4 eV per atom on average, and a compound carries its elements' errors in proportion.", "The states at the Fermi level are averaged over about 0.1 eV.", "The formation energy is relative to hcp Mg, fcc Pd (ferromagnetic in r²SCAN, unlike the real metal; the moments lower that metal by about 10 meV per Pd atom) and fcc Pt."], "caution": "Some of these results are doubtful; see the notes after them.", "structure": {"cell": {"a": 6.274}, "sites": [["Mg", "4a", 0, 0, 0], ["Pd", "8c", 0.25, 0.25, 0.25], ["Pt", "4b", 0.5, 0.5, 0.5]], "relaxed_in": "r²SCAN", "before_relaxation": {"source": "a calculated one from the Alexandria database", "space_group": "Fm-3m", "cell": {"a": 6.33}, "sites": [["Mg", "4a", 0, 0, 0], ["Pd", "8c", 0.25, 0.25, 0.25], ["Pt", "4b", 0.5, 0.5, 0.5]]}}, "values": {"formation_energy_eV_per_atom": -0.425, "energy_above_hull_meV_per_atom": 97, "cohesive_energy_eV_per_atom": 4.32, "band_gap_eV": 0.0, "states_at_fermi_level_per_eV_per_atom": 0.38, "unenhanced_sommerfeld_coefficient_mJ_per_K2_per_mol_of_atoms": 0.89, "density_g_per_cm3": 11.63, "volume_Å3_per_atom": 15.43, "magnetic_order": "none", "formation_energy_with_spin_orbit_eV_per_atom": -0.425, "band_gap_with_spin_orbit_eV": 0.0, "states_at_fermi_level_with_spin_orbit_per_eV_per_atom": null, "dimensions_of_bonding": 3, "is_polar": false, "nearest_neighbours_Å": {"Mg–Pd": 2.72, "Pd–Pt": 2.72}, "neighbours": {"Mg": "8 Pd at 2.72 Å and 6 Pt at 3.14 Å", "Pd": "4 Pt at 2.72 Å, 4 Mg at 2.72 Å and 6 Pd at 3.14 Å", "Pt": "8 Pd at 2.72 Å and 6 Mg at 3.14 Å"}, "lowest_mixture_of_other_formulas": [{"formula": "MgPd3", "space_group": "I4/mmm", "share_of_atoms": 0.667, "formation_energy_eV_per_atom": -0.471, "structure_is_from": "the Materials Project"}, {"formula": "MgPt3", "space_group": "Pm-3m", "share_of_atoms": 0.333, "formation_energy_eV_per_atom": -0.625, "structure_is_from": "the Materials Project"}], "energy_above_that_mixture_meV_per_atom": 97}, "notes_on_the_results": {"notes": ["The values with spin–orbit coupling rest on a further run, with no atom moved. All the others leave it out. The states vary steeply with energy near the Fermi level, so their average can be far from the density at that level itself.", "Another structure of this formula, one from OQMD in space group P4/mmm, lies 94 meV per atom below the crystal. That structure has a formation energy of −0.519 eV per atom and 15.2 Å³ per atom, and is listed with 4 atoms in its primitive cell. On its own mesh of k-points, that structure's gap is zero in r²SCAN.", "No lower state came from starting with parallel or opposed spins."]}, "run_times": {"relaxation_and_ground_state": ["The learned potential PET-MAD, first guess at the structure, which DFT may not use (4 atoms): 11 s on 4 vCPUs (Intel Xeon).", "r²SCAN single point, 7 runs: from 5 s (4 atoms, 8×8×8 k-mesh, light settings) to 14 s (8 atoms, 256 k-points, spin-polarised, light settings) on 4 vCPUs (Intel Xeon), summing to 70 s.", "r²SCAN relaxation, 3 runs (4 atoms): from 6 s (9×9×9 k-mesh, 3 steps) to 14 s (15×15×15 k-mesh, 4 steps) on 4 vCPUs (Intel Xeon), summing to 27 s.", "r²SCAN single point with band energies (4 atoms, 9×9×9 k-mesh, bands at 132 k-points): 9 s on 4 vCPUs (Intel Xeon).", "r²SCAN single point with density of states (4 atoms, 13×13×13 k-mesh): 13 s on 4 vCPUs (Intel Xeon).", "r²SCAN+SOC single point with density of states (4 atoms, 13×13×13 k-mesh): 22 s on 16 vCPUs (Intel Xeon).", "Together these used 15 vCPU-minutes."]}}